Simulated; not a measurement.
{"film": "amorphous InGaZnO₄", "defect": "one added O", "series": "Added O atoms in amorphous InGaZnO₄, from site to site", "method": "Plane-wave PAW DFT in our DFT code, at the one k-point (¼, ¼, ¼) and at the film's own fixed lattice. r²SCAN found the structures, with the middle of a smooth cutoff at 330 eV in the searches and then at 540 eV. HSE06, DD-PBE0 and HISS are single points at those structures, at 510 eV. DD-PBE0 has 1/ε∞ = 0.276 of exact exchange, by the film's calculated ε∞, and HISS is a double range-separated hybrid. An even number of electrons was relaxed without spin, and then tested for a lower magnetic state in r²SCAN, but in the hybrids only at a peroxide's saddles with a narrow gap. \"HSE06, relaxed\" is no single point, but has each structure converged again in HSE06. At each charge DFT relaxed starting structures about the site. Where a first round of those gave a form of the wanted sort, with an even number of electrons, a learned potential proposed more. The lowest form of that sort was taken, which needn't be the lowest in the cell. Where hops were searched, it then settled, step by step, into any lower minimum that it reaches with its charge kept, either over less than 0.2 eV or, if that minimum is no hop away, by a way no higher than its lowest hop. The film wasn't annealed about it. At −2 the added O is an oxide ion like the rest, and is taken to be the one that is left over when all O are matched to the perfect film's sites by the least movement. At 0 two O are bonded, as a peroxide. The first starts lay within about 3.5 Å of the chosen O, and were followed wherever they relaxed to. The charge −1, which has one hole within 4.2 Å of the added O, was searched from their forms. A single hole counts as trapped if two atoms have at least 0.45 of its spin in r²SCAN, by Hirshfeld's moments. r²SCAN tends to spread a hole, and to distort the film too little about it. It may find none where a hybrid would, and the hybrids' single points may bind one too weakly. That, or a missed form, would make the correlation energy U too low. So a hole was also relaxed in HSE06 directly, with the metals pushed back from one O near the defect, and the spin set there. It began from r²SCAN's lowest minimum, or from the form with no hole, and r²SCAN's starts may include its result. In \"HSE06, relaxed\", levels and comparisons between sites take the lower of the two forms, unless that hole went over 4.2 Å away. Where it's over 0.1 eV the lower, those comparisons leave out the other methods' values that involve this charge, as a film's means always do. They leave out those values in every method where HSE06's hole didn't stay at the defect, and r²SCAN's lies over 0.2 eV above one that spread or went elsewhere. A formation energy has the Fermi level at the same method's conduction edge, counts O from ½O₂ at rest, and has Kumagai and Oba's correction for a charge's images. A level (q/q′) is the Fermi level at which those charges' lowest forms tie. Unless they say otherwise, levels are counted from the same method's conduction edge in the perfect cell, with its atoms at rest, so a positive one is in the band. The valence edge is that cell's highest filled level, and a level under it means that the holes would rather be in the band. Two charges' forms may lie at different places, and what is calculated from both then includes the energy of that move. The edges are from a 2×2×2 mesh through Γ. Electrons that spread over more than a quarter of the atoms are the band's, and give no value. Atoms' charges and spins, lengths and harmonic wavenumbers are r²SCAN's, the last with all but the defect's own atoms held. A free energy adds the ideal gases, those atoms' modes and an O₂'s spin states, less the chosen O's three modes for each O of the film that those atoms include or replace, and no other change in the film's vibrations or edges. To see whether the glass itself had relaxed, each of r²SCAN's forms was undone and relaxed, which can miss a gain. A form one hop away wasn't, and may include one. It's the end of a hop that was recorded, and others may end lower. In, Ga and Zn count as bonded to O, F or N within 2.65, 2.35 and 2.5 Å, and to Cl within 0.35 more. Two anions are bonded within 2.1 Å, or 2.3 with Cl. A metal's count of O leaves out an added O₂. Its bond to O is broken or made if it passes that length by 0.15 Å on both sides. Coordinates are in Å from the middle of the defect's anions, or from the O that has most of a lone hole, as are a form's distances to the chosen site and to other forms. The film's change leaves out any atom that is added or taken out, with its bonds.", "film's_making": "The film is modelled by 8 cubic, periodic and stoichiometric cells of 168 atoms, with no surface and no hydrogen of their own. A learned potential cooled each from a melt, at 10 K/ps from 1,900 to 700 K, at no pressure. r²SCAN relaxed the cells to zero pressure, though a cube keeps a shear stress of about 1 GPa, and aged them: it put a vacancy (neutral, and +2) or a proton at each O, or a hydride beside each metal atom, relaxed, undid that and relaxed again, and kept any form that was over 0.04 eV lower with no O–O or metal–metal bond. A wider search can still find lower ones. A sputtered or ALD film isn't made so, and its structure may differ.", "known_errors": "At 30 sites of ten such defects in three compositions, r²SCAN's search was repeated with up to twice the starts and other random shakes. Of their 55 forms, 51 kept their energy within 0.05 eV. The other four differed by 0.3 to 0.5 eV (20 to 35% of r²SCAN's mean gap), two each way, so a search can miss a lower form. In cells four times as large, relaxed again in r²SCAN at the lower cutoff and with no new search, 55 formation energies moved by 0.13 eV, and 39 levels by 0.12 (root mean squares; both about 9% of that gap). Those of charged added O, of two holes and of two trapped electrons moved by up to 0.5. At the same structures, 16 r²SCAN levels differed in VASP by 0.04 eV, and 47 formation energies by 0.08 (root mean squares; 3 and 6% of that gap). From each method's conduction edge, 27 two-electron levels of added O, and of N, F or Cl in an O's place, lay on average 0.60 eV higher in r²SCAN than in the RPA with G₀W₀'s edge, and 0.42 higher in HSE06 (20 and 14% of G₀W₀'s gap). DD-PBE0's and HISS's differed from the RPA's by 2 and 4% of it (root mean squares).", "lab_check": "No energy or level of this defect in an amorphous film was compared with a measurement, so those and their trends with composition are unchecked. We found no sound measured energy of a peroxide of In, Ga or Zn. In crystals, the enthalpies of making Li₂O₂, SrO₂ and BaO₂ from their metals' oxides and O₂ were compared with measured ones, at 298 K and with r²SCAN's harmonic modes. HSE06's were too high by 0.29 eV for each added O (a root mean square; 49% of their size), which misses our bar of 0.2 eV, DD-PBE0's by 49%, HISS's by 41% and r²SCAN's by 27%. HSE06's changes between metals were off by 17% of the measured changes, within our bar of 50%. HSE06's gap of amorphous InGaZnO₄ is 21% under measured ones, and DD-PBE0's and HISS's are 8 to 9% over.", "cell": {"atoms": "In24 Ga24 Zn24 O96", "side_Å": 12.93, "film's_density_g/cm³": 5.84}, "site": "cell 2, site 83, an O that was chosen at random, apart from its cell's others", "cell's_gap_eV": {"r²SCAN": 1.43, "HSE06": 2.58, "DD-PBE0": 3.53, "HISS": 3.49, "HSE06, relaxed": 2.64}, "calculated_static_permittivity_in_the_correction": 13.1, "charges": [{"charge": "0", "starting_structures": "48", "it_is": "a peroxide ion", "bonds": ["O–O at 1.497 Å"], "its_anions": [{"atom": "O", "its_metals_(and_how_many_O_each_has)": "Ga at 1.94 Å (4 O), Ga at 2.32 Å (5 O)", "Bader_charge_e": -0.7}, {"atom": "O", "its_metals_(and_how_many_O_each_has)": "Ga at 1.89 Å (4 O), Zn at 2.27 Å (5 O), Zn at 2.36 Å (5 O)", "Bader_charge_e": -0.73}], "from_the_chosen_site_Å": 3.84, "film's_change": {"furthest_move": "Zn by 0.58 Å", "move_over_0.5_Å": "1 Zn, 1 O and 1 Ga", "bonds_broken": "1 Ga–O and 1 Zn–O", "bonds_made": "2 Zn–O"}, "atoms_within_3.5_Å_xyz": "O 0.07 0.59 -0.46; O -0.07 -0.59 0.46; Ga -0.46 -1.94 -0.80; Ga -1.67 1.39 -0.13; O 1.07 -1.52 -1.81; Zn 1.87 -1.05 1.53; Ga 1.33 0.28 -2.39; Zn -1.32 -0.35 2.45; O -1.73 1.53 1.69; O -2.83 0.12 -0.74; O 3.08 0.18 0.15; O 1.68 0.51 2.59; O -1.45 -1.79 -2.37; O -1.32 2.98 -0.96; O 2.18 -2.67 0.44", "its_own_atoms'_wavenumbers_cm⁻¹": [836, 541, 489, 308, 281, 210], "formation_energy_eV": {"r²SCAN": 0.97, "HSE06": 1.14, "DD-PBE0": 1.12, "HISS": 1.04, "HSE06, relaxed": 1.13}, "to_add_for_a_free_energy_eV": {"against": "0.2 bar of O₂"}}, {"charge": "−1", "starting_structures": "16, of which 13 spread the hole over many atoms", "its_anions": [{"atom": "O", "its_metals_(and_how_many_O_each_has)": "Ga at 1.93 Å (5 O), Ga at 2.01 Å (6 O), In at 2.13 Å (6 O)", "Bader_charge_e": -1.0, "spin": 0.5}], "atoms_with_at_least_0.1_of_the_hole's_spin": [{"atom": "O", "its_metals_(and_how_many_O_each_has)": "Ga at 1.93 Å (5 O), Ga at 2.01 Å (6 O), In at 2.13 Å (6 O)", "Bader_charge_e": -1.0, "spin": 0.5, "is_the_defect's_own_atom": true}, {"atom": "O", "its_metals_(and_how_many_O_each_has)": "Ga at 1.87 Å (4 O), Ga at 1.94 Å (5 O), Zn at 2.06 Å (4 O)", "Bader_charge_e": -1.16, "spin": 0.28, "from_the_first_Å": 2.36, "is_the_defect's_own_atom": false}], "from_the_chosen_site_Å": 4.99, "film's_change": {"furthest_move": "O by 1.01 Å", "move_over_0.5_Å": "1 O and 1 Zn", "bonds_broken": "1 In–O and 1 Zn–O", "bonds_made": "1 Zn–O"}, "atoms_within_3.5_Å_xyz": "O 0.00 0.00 0.00; Ga 1.36 -1.03 -0.91; Ga 1.23 0.83 1.36; In -1.97 -0.73 -0.32; O 0.40 -2.32 0.18; O 2.55 0.11 0.04; O -2.23 1.38 0.36; Ga -0.04 -1.88 1.95; O 0.00 2.29 -1.60; O 1.36 -0.77 2.37; O 0.75 -0.81 -2.66; O -0.19 1.41 2.54; O -1.80 -1.33 1.86; O 1.83 2.53 0.52; Zn -1.95 2.05 -1.48; O -2.32 0.36 -2.18; O -1.79 -2.33 -1.73", "formation_energy_eV": {"r²SCAN": 0.26, "HSE06": 0.55, "DD-PBE0": 0.16, "HISS": 0.22, "HSE06, relaxed": 0.49}, "of_which_the_images'_correction_in_r²SCAN_eV": 0.09, "the_hole_as_it_relaxed_in_HSE06_directly,_with_that_method's_lengths_and_spins": {"its_anions": [{"atom": "O", "its_metals_(and_how_many_O_each_has)": "Ga at 1.94 Å (5 O), Ga at 2.05 Å (6 O), In at 2.13 Å (6 O)", "spin": 0.6}], "atoms_with_at_least_0.1_of_the_hole's_spin": [{"atom": "O", "its_metals_(and_how_many_O_each_has)": "Ga at 1.94 Å (5 O), Ga at 2.05 Å (6 O), In at 2.13 Å (6 O)", "spin": 0.6, "is_the_defect's_own_atom": true}, {"atom": "O", "its_metals_(and_how_many_O_each_has)": "Ga at 1.87 Å (4 O), Ga at 1.94 Å (5 O), Zn at 2.10 Å (4 O)", "spin": 0.31, "from_the_first_Å": 2.27, "is_the_defect's_own_atom": false}], "from_the_chosen_site_Å": 5.0, "from_the_other_charges'_forms_Å": {"0": 5.9, "−2": 0.1}, "film's_change": {"furthest_move": "O by 0.93 Å", "move_over_0.5_Å": "1 O and 1 Zn", "bonds_broken": "1 In–O and 1 Zn–O", "bonds_made": "1 Zn–O"}, "formation_energy_eV": {"HSE06, relaxed": 0.49}}}, {"charge": "−2", "starting_structures": "39", "it_is": "an oxide ion", "its_anions": [{"atom": "O", "its_metals_(and_how_many_O_each_has)": "Ga at 1.88 Å (5 O), Ga at 1.88 Å (6 O), In at 2.08 Å (6 O)", "Bader_charge_e": -1.31}], "from_the_chosen_site_Å": 4.91, "film's_change": {"furthest_move": "O by 1.29 Å", "move_over_0.5_Å": "1 O and 2 Zn", "bonds_broken": "1 In–O and 1 Zn–O", "bonds_made": "3 Zn–O"}, "atoms_within_3.5_Å_xyz": "O 0.00 0.00 0.00; Ga 1.25 -1.19 -0.76; Ga 1.07 0.73 1.37; In -1.95 -0.67 -0.24; O 2.56 -0.05 0.16; O 0.43 -2.62 0.22; O -2.28 1.40 0.45; Ga -0.05 -2.03 1.90; O 0.77 -0.88 -2.57; O 1.29 -0.85 2.40; O -0.08 2.40 -1.61; O -1.81 -1.40 1.90; O -0.23 1.39 2.62; O 1.82 2.41 0.54; Zn -1.97 2.06 -1.39; O -2.47 0.39 -2.08; O -1.81 -2.29 -1.67", "its_own_atoms'_wavenumbers_cm⁻¹": [654, 559, 314], "formation_energy_eV": {"r²SCAN": -1.07, "HSE06": -1.21, "DD-PBE0": -2.03, "HISS": -2.04, "HSE06, relaxed": -1.3}, "of_which_the_images'_correction_in_r²SCAN_eV": 0.36, "to_add_for_a_free_energy_eV": {"against": "0.2 bar of O₂", "100 °C": 0.4}}], "between_the_charges'_forms_in_r²SCAN_Å": {"0 and −1": 5.9, "0 and −2": 5.9, "−1 and −2": 0.1}, "levels_from_the_conduction_edge_eV": {"(0/−2)": {"r²SCAN": -1.02, "HSE06": -1.17, "DD-PBE0": -1.57, "HISS": -1.54, "HSE06, relaxed": -1.21}, "(0/−1)": {"r²SCAN": -0.71, "HSE06": -0.59, "DD-PBE0": -0.96, "HISS": -0.82, "HSE06, relaxed": -0.64}, "(−1/−2)": {"r²SCAN": -1.33, "HSE06": -1.76, "DD-PBE0": -2.18, "HISS": -2.26, "HSE06, relaxed": -1.79}}, "those_levels_over_the_valence_edge_eV": {"(0/−2)": {"r²SCAN": 0.42, "HSE06": 1.4, "DD-PBE0": 1.96, "HISS": 1.95, "HSE06, relaxed": 1.42}, "(0/−1)": {"r²SCAN": 0.72, "HSE06": 1.99, "DD-PBE0": 2.57, "HISS": 2.67, "HSE06, relaxed": 2.0}, "(−1/−2)": {"r²SCAN": 0.11, "HSE06": 0.82, "DD-PBE0": 1.34, "HISS": 1.23, "HSE06, relaxed": 0.85}}, "correlation_energy_U,_the_second_electron's_level_less_the_first's_eV": {"r²SCAN": -0.61, "HSE06": -1.17, "DD-PBE0": -1.22, "HISS": -1.44, "HSE06, relaxed": -1.14}, "stablest_of_these_charges_at_the_conduction_edge,_before_any_hop": {"r²SCAN": "−2", "HSE06": "−2", "DD-PBE0": "−2", "HISS": "−2", "HSE06, relaxed": "−2"}, "those_methods_agree_on_it": true, "notes": ["At charge −2, this is the form into which it settled while its hops were searched, 0.12 eV under the first search's lowest in r²SCAN."], "note_on_the_runs": "A run of rough relaxations has up to four, with the time of all and the steps of the longest.", "run_times": ["rough r²SCAN relaxations of a search, in our DFT code, 47 runs (168 to 169 atoms): 65 to 1,893 s each on 4 vCPUs (AMD EPYC, Intel Xeon).", "relaxations with a learned potential, and not DFT, 2 runs (169 atoms): 7 s each on one shared H100.", "r²SCAN relaxation and single point, in our DFT code, 11 runs (168 to 169 atoms): 148 to 623 s each on 8 vCPUs (AMD EPYC, Intel Xeon).", "single points in HSE06, DD-PBE0, HISS, with the search for lower states, in our DFT code, 6 runs (168 to 169 atoms): 43 to 119 s each on one H100.", "HSE06 relaxation and single point, in our DFT code, 7 runs (169 atoms): 25 to 75 s each on one H100.", "r²SCAN force constants by finite differences, in our DFT code, 4 runs (168 to 169 atoms): 247 to 1,017 s each on 8 vCPUs (AMD EPYC, Intel Xeon).", "the molecule O₂ in each method, in our DFT code (2 atoms): 231 s on 8 vCPUs (AMD EPYC).", "single points in HSE06, DD-PBE0, HISS, with the search for lower states, in our DFT code (169 atoms): 9,828 s on 16 vCPUs (Intel Xeon).", "HSE06 relaxation and single point, in our DFT code (169 atoms): 4,167 s on 16 vCPUs (Intel Xeon).", "HSE06 relaxation and single point, in our DFT code (168 atoms): 28 s on one H200.", "single points in r²SCAN, HSE06, DD-PBE0, HISS, with the search for lower states, in our DFT code (168 atoms): 114 s on one H200.", "single points in HSE06, with the search for lower states, in our DFT code (168 atoms): 34 s on one H200."]}